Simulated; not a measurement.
{"formula": "C12H6O2S2", "space_group": "P2_1/c", "property": "orbital make-up of the electronic states", "method": {"name": "r²SCAN+rVV10, with Löwdin's projections of the states", "program": "our DFT code", "known_error": "In our tests on 61 crystals, our DFT code and VASP agreed within 0.05 eV on a centre and 1 point on a share nine times in ten, but another choice of orbitals often changes a share by 10 to 60% of itself, and typically moves a centre by 0.1 eV, or by 0.3 for an early metal's d and 0.7 for a metal's p."}, "notes": ["Our DFT code projects the states on free atoms' orbitals, made orthogonal by Löwdin's method, and our own script averages over energy, so counts and shares are approximate.", "A shell's centre is the mean energy of the middle 80% of its filled states, over all its element's atoms, and its marks are the means around their 10% and 90% points. Its count includes its share of the bonds, so a formally empty shell has one too.", "Energies are from the valence-band top, and states are counted down to −12 eV. A shell may have gaps between its marks, so its centre is a mean and needn't be a level. Weight in a distant band can pull a mark far out, and the centre too.", "The shares of the highest filled and the lowest empty state are means over any states that are degenerate with them. Those within 0.3 eV can differ, since a flatter band nearby can outweigh that state.", "The rest of the states lies in shells that aren't named, such as most elements' outer s, or in no orbital, as between the atoms."], "caution": "Some of these results are doubtful; see the notes after them.", "structure": {"cell": {"a": 12.887, "b": 3.797, "c": 10.56, "beta": 111.18}, "sites": [["C", "4e", 0.058, 0.0184, 0.0116], ["C", "4e", 0.1486, 0.5888, 0.6231], ["C", "4e", 0.2362, 0.1551, 0.9812], ["C", "4e", 0.2473, 0.5071, 0.6026], ["C", "4e", 0.3454, 0.2149, 0.9824], ["C", "4e", 0.4147, 0.0842, 0.1037], ["H", "4e", 0.1418, 0.7263, 0.7096], ["H", "4e", 0.3707, 0.1601, 0.4064], ["H", "4e", 0.5039, 0.0725, 0.1512], ["O", "4e", 0.3566, 0.5526, 0.6794], ["S", "4e", 0.0981, 0.2132, 0.8856]], "relaxed_in": "r²SCAN+rVV10", "starting_structure": "a measured one from the Crystallography Open Database"}, "values": {"filled_shells": {"C 2p": {"electrons_per_atom": 2.6, "centre_eV": -5.82, "lower_mark_eV": -10.1, "upper_mark_eV": -1.6}, "H 1s": {"electrons_per_atom": 0.7, "centre_eV": -7.66, "lower_mark_eV": -10.6, "upper_mark_eV": -5.4}, "O 2p": {"electrons_per_atom": 3.9, "centre_eV": -6.62, "lower_mark_eV": -10.1, "upper_mark_eV": -3.4}, "S 3p": {"electrons_per_atom": 3.8, "centre_eV": -4.46, "lower_mark_eV": -8.5, "upper_mark_eV": -1.7}}, "shares_within_0.3_eV_of_the_valence_band_top_percent": {"C 2p": 95, "S 3p": 4, "the rest": 1}, "shares_within_0.3_eV_of_the_conduction_band_bottom_percent": {"C 2p": 77, "S 3p": 14, "O 2p": 4, "the rest": 5}, "shares_of_the_highest_filled_state_percent": {"C 2p": 95, "S 3p": 4, "the rest": 1}, "shares_of_the_lowest_empty_state_percent": {"C 2p": 78, "S 3p": 12, "O 2p": 4, "H 1s": 1, "the rest": 5}}, "ground_state": {"method": "r²SCAN+rVV10", "program": "our DFT code", "energy_above_hull_meV_per_atom": 330, "magnetic_order": "none"}, "notes_on_the_results": {"notes": ["What a shell has below the lowest energy that is counted, as in the 2s bands of N, O and F, is left out, so its count can be short. That limit may run through a band here, so the marks and centres of C 2p, H 1s and O 2p may depend on it.", "The remaining notes are on the crystal's structure and ground state.", "In our tests on crystals of molecules, so narrow a gap in r²SCAN+rVV10 was typically 25 to 40% narrower than HSE06's, which may itself be too narrow."]}, "run_times": {"this_property": ["Our DFT code, r²SCAN+rVV10 single point with density of states (44 atoms, 63 k-points, 450-point k-mesh for the density of states): 79 s on 16 vCPUs (AMD EPYC)."]}}